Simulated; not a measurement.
{"formula": "Ba3FeS5", "space_group": "Pnma", "property": "shifts of the vibrations at Γ with pressure", "method": {"name": "harmonic modes at Γ, from force constants by displacements in r²SCAN+rVV10, in cells with 2% less and more volume, with the shape and atoms relaxed, in the same magnetic order", "program": "The DFT code, with our own scripts for the modes and their slopes", "known_error": "In our only test on a metal, Sb, the slope was nearly twice the measured one, while in 14 insulators without moments, half of 62 measured slopes, all under 10 cm⁻¹ per GPa, were met within 0.4."}, "notes": ["A Grüneisen parameter is −d ln ν/d ln V, and a slope is that times the frequency over the bulk modulus, both at zero pressure and 0 K.", "Under 50 cm⁻¹ neither a Grüneisen parameter nor a slope counts as a value, since a small error in the forces can change them much.", "In our tests, two codes' Grüneisen parameters differed by up to 0.15 for lines above 170 cm⁻¹, and mostly by up to 0.4 for those from 90 to 150, and none under 90 was compared. For a line near 90 cm⁻¹ that pressure softens fast, they were −5.9 and −4.4.", "In our tests on 20 non-magnetic metals in r²SCAN, 1.5 times the k-points along each axis changed the highest line's Grüneisen parameter by 3% or less in 18, and by 10 and 14% in the other two.", "The k-points can move a metal's low modes far: in our tests a denser mesh raised one by half in one metal, and made a large imaginary one real in another.", "Wavevectors q are in the reciprocal axes of the conventional cell.", "The remaining notes are on the crystal's structure and ground state.", "Without a U, r²SCAN+rVV10 can turn an insulating sulfide or selenide with moments into a metal, as r²SCAN did GaV₄S₈ in our tests, though most such metals had no gap in HSE06 either.", "r²SCAN+rVV10 can give a metal moments that are too large, or that the real one lacks, and can choose the wrong order."], "caution": "Some of these results are doubtful; see the notes after them.", "structure": {"cell": {"a": 11.798, "b": 9.639, "c": 8.462}, "sites": [["Ba", "4c", 0.0205, 0.25, 0.0981], ["Ba", "8d", 0.1797, 0.0177, 0.5838], ["Fe", "4c", 0.4056, 0.25, 0.8082], ["S", "4c", 0.2229, 0.25, 0.8599], ["S", "4c", 0.2597, 0.25, 0.3216], ["S", "4c", 0.5019, 0.25, 0.0272], ["S", "8d", 0.0538, 0.5543, 0.1907]], "relaxed_in": "r²SCAN+rVV10", "starting_structure": "a calculated one from the Materials Project"}, "values": {"highest_mode_slope_cm-1_per_GPa": 7.3, "highest_mode_gruneisen_parameter": 0.82, "least_gruneisen_parameter_of_modes_from_50_cm-1": 0.68, "modes": [{"frequency_cm-1": 40, "symmetry": "Ag", "allowed_in": "Raman", "gruneisen_parameter": null, "slope_cm-1_per_GPa": null, "kinetic_energy_and_motion": "Ba 81%, S 17%"}, {"frequency_cm-1": 41, "symmetry": "B2g", "allowed_in": "Raman", "gruneisen_parameter": null, "slope_cm-1_per_GPa": null, "kinetic_energy_and_motion": "Ba 68%, S 29%"}, {"frequency_cm-1": 44, "symmetry": "B3g", "allowed_in": "Raman", "gruneisen_parameter": null, "slope_cm-1_per_GPa": null, "kinetic_energy_and_motion": "Ba 57%, S 33%"}, {"frequency_cm-1": 47, "symmetry": "B1u", "allowed_in": "infrared", "gruneisen_parameter": null, "slope_cm-1_per_GPa": null, "kinetic_energy_and_motion": "Ba 70%, S 25%"}, {"frequency_cm-1": 54, "symmetry": "Au", "allowed_in": "neither Raman nor infrared", "gruneisen_parameter": 2.4, "slope_cm-1_per_GPa": 2.8, "kinetic_energy_and_motion": "Ba 86%"}, {"frequency_cm-1": 54, "symmetry": "B1g", "allowed_in": "Raman", "gruneisen_parameter": 2.7, "slope_cm-1_per_GPa": 3.2, "kinetic_energy_and_motion": "Ba 88%"}, {"frequency_cm-1": 56, "symmetry": "B3u", "allowed_in": "infrared", "gruneisen_parameter": 1.4, "slope_cm-1_per_GPa": 1.7, "kinetic_energy_and_motion": "Ba 55%, S 29%, Fe 17%"}, {"frequency_cm-1": 60, "symmetry": "B3g", "allowed_in": "Raman", "gruneisen_parameter": 1.7, "slope_cm-1_per_GPa": 2.3, "kinetic_energy_and_motion": "Ba 80%, S 20%"}, {"frequency_cm-1": 63, "symmetry": "Au", "allowed_in": "neither Raman nor infrared", "gruneisen_parameter": 1.3, "slope_cm-1_per_GPa": 1.9, "kinetic_energy_and_motion": "Ba 83%"}, {"frequency_cm-1": 64, "symmetry": "B3u", "allowed_in": "infrared", "gruneisen_parameter": 1.8, "slope_cm-1_per_GPa": 2.5, "kinetic_energy_and_motion": "Ba 80%, S 19%"}, {"frequency_cm-1": 64, "symmetry": "B2g", "allowed_in": "Raman", "gruneisen_parameter": 1.6, "slope_cm-1_per_GPa": 2.3, "kinetic_energy_and_motion": "Ba 66%, S 24%"}, {"frequency_cm-1": 65, "symmetry": "Ag", "allowed_in": "Raman", "gruneisen_parameter": 0.9, "slope_cm-1_per_GPa": 1.3, "kinetic_energy_and_motion": "Ba 70%, S 21%"}, {"frequency_cm-1": 68, "symmetry": "B1g", "allowed_in": "Raman", "gruneisen_parameter": 1.0, "slope_cm-1_per_GPa": 1.5, "kinetic_energy_and_motion": "Ba 82%"}, {"frequency_cm-1": 70, "symmetry": "B2u", "allowed_in": "infrared", "gruneisen_parameter": 1.1, "slope_cm-1_per_GPa": 1.7, "kinetic_energy_and_motion": "Ba 92%"}, {"frequency_cm-1": 71, "symmetry": "Ag", "allowed_in": "Raman", "gruneisen_parameter": 0.9, "slope_cm-1_per_GPa": 1.3, "kinetic_energy_and_motion": "Ba 65%, S 22%"}, {"frequency_cm-1": 71, "symmetry": "B1u", "allowed_in": "infrared", "gruneisen_parameter": 1.2, "slope_cm-1_per_GPa": 1.9, "kinetic_energy_and_motion": "Ba 83%"}, {"frequency_cm-1": 72, "symmetry": "Au", "allowed_in": "neither Raman nor infrared", "gruneisen_parameter": 1.8, "slope_cm-1_per_GPa": 2.7, "kinetic_energy_and_motion": "Ba 89%"}, {"frequency_cm-1": 75, "symmetry": "B2u", "allowed_in": "infrared", "gruneisen_parameter": 1.7, "slope_cm-1_per_GPa": 2.7, "kinetic_energy_and_motion": "Ba 90%"}, {"frequency_cm-1": 75, "symmetry": "B3g", "allowed_in": "Raman", "gruneisen_parameter": 1.6, "slope_cm-1_per_GPa": 2.7, "kinetic_energy_and_motion": "Ba 92%"}, {"frequency_cm-1": 77, "symmetry": "B1g", "allowed_in": "Raman", "gruneisen_parameter": 2.4, "slope_cm-1_per_GPa": 4.0, "kinetic_energy_and_motion": "Ba 99%"}, {"frequency_cm-1": 77, "symmetry": "Ag", "allowed_in": "Raman", "gruneisen_parameter": 1.2, "slope_cm-1_per_GPa": 2.0, "kinetic_energy_and_motion": "Ba 83%"}, {"frequency_cm-1": 78, "symmetry": "B2g", "allowed_in": "Raman", "gruneisen_parameter": 1.9, "slope_cm-1_per_GPa": 3.1, "kinetic_energy_and_motion": "Ba 85%"}, {"frequency_cm-1": 78, "symmetry": "B1u", "allowed_in": "infrared", "gruneisen_parameter": 1.7, "slope_cm-1_per_GPa": 2.9, "kinetic_energy_and_motion": "Ba 84%"}, {"frequency_cm-1": 78, "symmetry": "Au", "allowed_in": "neither Raman nor infrared", "gruneisen_parameter": 2.1, "slope_cm-1_per_GPa": 3.6, "kinetic_energy_and_motion": "Ba 96%"}, {"frequency_cm-1": 79, "symmetry": "Ag", "allowed_in": "Raman", "gruneisen_parameter": 1.5, "slope_cm-1_per_GPa": 2.7, "kinetic_energy_and_motion": "Ba 94%"}, {"frequency_cm-1": 81, "symmetry": "B2g", "allowed_in": "Raman", "gruneisen_parameter": 1.8, "slope_cm-1_per_GPa": 3.2, "kinetic_energy_and_motion": "Ba 95%"}, {"frequency_cm-1": 81, "symmetry": "B2u", "allowed_in": "infrared", "gruneisen_parameter": 1.0, "slope_cm-1_per_GPa": 1.8, "kinetic_energy_and_motion": "Ba 84%"}, {"frequency_cm-1": 88, "symmetry": "B2g", "allowed_in": "Raman", "gruneisen_parameter": 1.6, "slope_cm-1_per_GPa": 3.0, "kinetic_energy_and_motion": "Ba 85%"}, {"frequency_cm-1": 88, "symmetry": "B3u", "allowed_in": "infrared", "gruneisen_parameter": 2.0, "slope_cm-1_per_GPa": 3.9, "kinetic_energy_and_motion": "Ba 97%"}, {"frequency_cm-1": 89, "symmetry": "B1g", "allowed_in": "Raman", "gruneisen_parameter": 1.1, "slope_cm-1_per_GPa": 2.0, "kinetic_energy_and_motion": "Ba 78%"}, {"frequency_cm-1": 90, "symmetry": "B1u", "allowed_in": "infrared", "gruneisen_parameter": 1.9, "slope_cm-1_per_GPa": 3.8, "kinetic_energy_and_motion": "Ba 87%"}, {"frequency_cm-1": 92, "symmetry": "B3u", "allowed_in": "infrared", "gruneisen_parameter": 1.4, "slope_cm-1_per_GPa": 2.9, "kinetic_energy_and_motion": "Ba 84%"}, {"frequency_cm-1": 94, "symmetry": "B3g", "allowed_in": "Raman", "gruneisen_parameter": 1.3, "slope_cm-1_per_GPa": 2.6, "kinetic_energy_and_motion": "Ba 88%"}, {"frequency_cm-1": 104, "symmetry": "Au", "allowed_in": "neither Raman nor infrared", "gruneisen_parameter": 2.0, "slope_cm-1_per_GPa": 4.6, "kinetic_energy_and_motion": "S 91%; turns FeS₄ groups"}, {"frequency_cm-1": 111, "symmetry": "B3u", "allowed_in": "infrared", "gruneisen_parameter": 2.0, "slope_cm-1_per_GPa": 5.0, "kinetic_energy_and_motion": "S 48%, Ba 35%, Fe 17%"}, {"frequency_cm-1": 112, "symmetry": "B1u", "allowed_in": "infrared", "gruneisen_parameter": 2.0, "slope_cm-1_per_GPa": 4.8, "kinetic_energy_and_motion": "S 43%, Fe 30%, Ba 27%; shifts FeS₄ groups"}, {"frequency_cm-1": 115, "symmetry": "Ag", "allowed_in": "Raman", "gruneisen_parameter": 1.9, "slope_cm-1_per_GPa": 4.7, "kinetic_energy_and_motion": "Ba 43%, S 41%, Fe 16%"}, {"frequency_cm-1": 117, "symmetry": "B3g", "allowed_in": "Raman", "gruneisen_parameter": 2.1, "slope_cm-1_per_GPa": 5.3, "kinetic_energy_and_motion": "S 79%, Ba 21%; turns FeS₄ groups"}, {"frequency_cm-1": 120, "symmetry": "B2g", "allowed_in": "Raman", "gruneisen_parameter": 2.1, "slope_cm-1_per_GPa": 5.5, "kinetic_energy_and_motion": "S 44%, Ba 34%, Fe 22%; shifts FeS₄ groups"}, {"frequency_cm-1": 123, "symmetry": "B1g", "allowed_in": "Raman", "gruneisen_parameter": 2.2, "slope_cm-1_per_GPa": 5.9, "kinetic_energy_and_motion": "S 90%; turns FeS₄ groups"}, {"frequency_cm-1": 124, "symmetry": "B2u", "allowed_in": "infrared", "gruneisen_parameter": 2.1, "slope_cm-1_per_GPa": 5.7, "kinetic_energy_and_motion": "S 77%"}, {"frequency_cm-1": 126, "symmetry": "B3g", "allowed_in": "Raman", "gruneisen_parameter": 2.4, "slope_cm-1_per_GPa": 6.6, "kinetic_energy_and_motion": "S 77%, Ba 22%; turns FeS₄ groups"}, {"frequency_cm-1": 128, "symmetry": "Ag", "allowed_in": "Raman", "gruneisen_parameter": 2.1, "slope_cm-1_per_GPa": 5.9, "kinetic_energy_and_motion": "S 71%, Fe 16%"}, {"frequency_cm-1": 128, "symmetry": "B3u", "allowed_in": "infrared", "gruneisen_parameter": 2.1, "slope_cm-1_per_GPa": 5.8, "kinetic_energy_and_motion": "S 52%, Ba 38%"}, {"frequency_cm-1": 128, "symmetry": "B1u", "allowed_in": "infrared", "gruneisen_parameter": 2.5, "slope_cm-1_per_GPa": 6.9, "kinetic_energy_and_motion": "S 75%, Ba 22%"}, {"frequency_cm-1": 131, "symmetry": "B1g", "allowed_in": "Raman", "gruneisen_parameter": 2.1, "slope_cm-1_per_GPa": 6.0, "kinetic_energy_and_motion": "S 83%; turns FeS₄ groups"}, {"frequency_cm-1": 135, "symmetry": "Au", "allowed_in": "neither Raman nor infrared", "gruneisen_parameter": 2.1, "slope_cm-1_per_GPa": 6.3, "kinetic_energy_and_motion": "S 90%"}, {"frequency_cm-1": 135, "symmetry": "B2g", "allowed_in": "Raman", "gruneisen_parameter": 2.1, "slope_cm-1_per_GPa": 6.3, "kinetic_energy_and_motion": "S 80%, Ba 17%; turns FeS₄ groups"}, {"frequency_cm-1": 135, "symmetry": "B1u", "allowed_in": "infrared", "gruneisen_parameter": 1.8, "slope_cm-1_per_GPa": 5.4, "kinetic_energy_and_motion": "S 67%, Ba 27%"}, {"frequency_cm-1": 136, "symmetry": "B2u", "allowed_in": "infrared", "gruneisen_parameter": 2.1, "slope_cm-1_per_GPa": 6.3, "kinetic_energy_and_motion": "S 84%"}, {"frequency_cm-1": 137, "symmetry": "B3u", "allowed_in": "infrared", "gruneisen_parameter": 2.1, "slope_cm-1_per_GPa": 6.3, "kinetic_energy_and_motion": "S 79%, Ba 20%; turns FeS₄ groups"}, {"frequency_cm-1": 138, "symmetry": "B1u", "allowed_in": "infrared", "gruneisen_parameter": 2.1, "slope_cm-1_per_GPa": 6.3, "kinetic_energy_and_motion": "S 82%"}, {"frequency_cm-1": 139, "symmetry": "Ag", "allowed_in": "Raman", "gruneisen_parameter": 2.2, "slope_cm-1_per_GPa": 6.7, "kinetic_energy_and_motion": "S 56%, Ba 23%, Fe 21%"}, {"frequency_cm-1": 139, "symmetry": "B3g", "allowed_in": "Raman", "gruneisen_parameter": 2.1, "slope_cm-1_per_GPa": 6.4, "kinetic_energy_and_motion": "S 81%, Ba 19%"}, {"frequency_cm-1": 139, "symmetry": "B2g", "allowed_in": "Raman", "gruneisen_parameter": 2.1, "slope_cm-1_per_GPa": 6.4, "kinetic_energy_and_motion": "S 46%, Fe 28%, Ba 25%"}, {"frequency_cm-1": 140, "symmetry": "B3u", "allowed_in": "infrared", "gruneisen_parameter": 2.0, "slope_cm-1_per_GPa": 6.2, "kinetic_energy_and_motion": "S 89%"}, {"frequency_cm-1": 140, "symmetry": "B2u", "allowed_in": "infrared", "gruneisen_parameter": 2.1, "slope_cm-1_per_GPa": 6.3, "kinetic_energy_and_motion": "S 92%; turns FeS₄ groups"}, {"frequency_cm-1": 141, "symmetry": "B1g", "allowed_in": "Raman", "gruneisen_parameter": 1.8, "slope_cm-1_per_GPa": 5.5, "kinetic_energy_and_motion": "S 85%"}, {"frequency_cm-1": 141, "symmetry": "Ag", "allowed_in": "Raman", "gruneisen_parameter": 1.9, "slope_cm-1_per_GPa": 5.9, "kinetic_energy_and_motion": "S 94%"}, {"frequency_cm-1": 147, "symmetry": "B2g", "allowed_in": "Raman", "gruneisen_parameter": 1.4, "slope_cm-1_per_GPa": 4.5, "kinetic_energy_and_motion": "S 84%"}, {"frequency_cm-1": 148, "symmetry": "Au", "allowed_in": "neither Raman nor infrared", "gruneisen_parameter": 1.8, "slope_cm-1_per_GPa": 5.7, "kinetic_energy_and_motion": "S 93%"}, {"frequency_cm-1": 153, "symmetry": "B3u", "allowed_in": "infrared", "gruneisen_parameter": 2.3, "slope_cm-1_per_GPa": 7.6, "kinetic_energy_and_motion": "S 80%"}, {"frequency_cm-1": 153, "symmetry": "B2g", "allowed_in": "Raman", "gruneisen_parameter": 1.5, "slope_cm-1_per_GPa": 5.0, "kinetic_energy_and_motion": "S 80%; bends FeS₄ groups"}, {"frequency_cm-1": 155, "symmetry": "B1u", "allowed_in": "infrared", "gruneisen_parameter": 1.7, "slope_cm-1_per_GPa": 5.8, "kinetic_energy_and_motion": "S 80%"}, {"frequency_cm-1": 156, "symmetry": "Ag", "allowed_in": "Raman", "gruneisen_parameter": 2.4, "slope_cm-1_per_GPa": 8.3, "kinetic_energy_and_motion": "S 86%"}, {"frequency_cm-1": 157, "symmetry": "B3g", "allowed_in": "Raman", "gruneisen_parameter": 1.8, "slope_cm-1_per_GPa": 6.1, "kinetic_energy_and_motion": "S 60%, Fe 24%, Ba 16%"}, {"frequency_cm-1": 158, "symmetry": "B2u", "allowed_in": "infrared", "gruneisen_parameter": 1.8, "slope_cm-1_per_GPa": 6.1, "kinetic_energy_and_motion": "S 92%; bends FeS₄ groups"}, {"frequency_cm-1": 159, "symmetry": "B1g", "allowed_in": "Raman", "gruneisen_parameter": 1.6, "slope_cm-1_per_GPa": 5.4, "kinetic_energy_and_motion": "S 66%, Fe 28%"}, {"frequency_cm-1": 160, "symmetry": "Au", "allowed_in": "neither Raman nor infrared", "gruneisen_parameter": 1.8, "slope_cm-1_per_GPa": 6.3, "kinetic_energy_and_motion": "S 70%, Ba 24%"}, {"frequency_cm-1": 163, "symmetry": "B2u", "allowed_in": "infrared", "gruneisen_parameter": 1.7, "slope_cm-1_per_GPa": 6.0, "kinetic_energy_and_motion": "S 73%, Ba 21%"}, {"frequency_cm-1": 166, "symmetry": "B1u", "allowed_in": "infrared", "gruneisen_parameter": 1.7, "slope_cm-1_per_GPa": 6.2, "kinetic_energy_and_motion": "S 91%"}, {"frequency_cm-1": 166, "symmetry": "Ag", "allowed_in": "Raman", "gruneisen_parameter": 1.2, "slope_cm-1_per_GPa": 4.5, "kinetic_energy_and_motion": "S 85%; bends FeS₄ groups"}, {"frequency_cm-1": 170, "symmetry": "B2g", "allowed_in": "Raman", "gruneisen_parameter": 1.59, "slope_cm-1_per_GPa": 5.9, "kinetic_energy_and_motion": "S 91%"}, {"frequency_cm-1": 172, "symmetry": "B1g", "allowed_in": "Raman", "gruneisen_parameter": 1.6, "slope_cm-1_per_GPa": 6.0, "kinetic_energy_and_motion": "S 91%; bends FeS₄ groups"}, {"frequency_cm-1": 172, "symmetry": "B3u", "allowed_in": "infrared", "gruneisen_parameter": 1.47, "slope_cm-1_per_GPa": 5.5, "kinetic_energy_and_motion": "S 86%"}, {"frequency_cm-1": 172, "symmetry": "B1u", "allowed_in": "infrared", "gruneisen_parameter": 0.68, "slope_cm-1_per_GPa": 2.5, "kinetic_energy_and_motion": "S 73%, Fe 24%; bends FeS₄ groups"}, {"frequency_cm-1": 177, "symmetry": "Au", "allowed_in": "neither Raman nor infrared", "gruneisen_parameter": 1.49, "slope_cm-1_per_GPa": 5.7, "kinetic_energy_and_motion": "S 68%, Fe 22%; bends FeS₄ groups"}, {"frequency_cm-1": 177, "symmetry": "B2g", "allowed_in": "Raman", "gruneisen_parameter": 0.86, "slope_cm-1_per_GPa": 3.3, "kinetic_energy_and_motion": "S 84%; bends FeS₄ groups"}, {"frequency_cm-1": 178, "symmetry": "B3g", "allowed_in": "Raman", "gruneisen_parameter": 1.28, "slope_cm-1_per_GPa": 5.0, "kinetic_energy_and_motion": "S 88%; bends FeS₄ groups"}, {"frequency_cm-1": 181, "symmetry": "B3u", "allowed_in": "infrared", "gruneisen_parameter": 0.71, "slope_cm-1_per_GPa": 2.8, "kinetic_energy_and_motion": "S 67%, Fe 30%; bends FeS₄ groups"}, {"frequency_cm-1": 182, "symmetry": "B2u", "allowed_in": "infrared", "gruneisen_parameter": 1.07, "slope_cm-1_per_GPa": 4.2, "kinetic_energy_and_motion": "S 69%, Fe 24%; bends FeS₄ groups"}, {"frequency_cm-1": 183, "symmetry": "Ag", "allowed_in": "Raman", "gruneisen_parameter": 1.22, "slope_cm-1_per_GPa": 4.9, "kinetic_energy_and_motion": "S 87%; bends FeS₄ groups"}, {"frequency_cm-1": 188, "symmetry": "Ag", "allowed_in": "Raman", "gruneisen_parameter": 0.79, "slope_cm-1_per_GPa": 3.2, "kinetic_energy_and_motion": "S 76%, Fe 20%; bends FeS₄ groups"}, {"frequency_cm-1": 195, "symmetry": "B2g", "allowed_in": "Raman", "gruneisen_parameter": 0.99, "slope_cm-1_per_GPa": 4.2, "kinetic_energy_and_motion": "S 91%; bends FeS₄ groups"}, {"frequency_cm-1": 196, "symmetry": "B1u", "allowed_in": "infrared", "gruneisen_parameter": 0.93, "slope_cm-1_per_GPa": 4.0, "kinetic_energy_and_motion": "S 83%, Fe 16%; bends FeS₄ groups"}, {"frequency_cm-1": 197, "symmetry": "Au", "allowed_in": "neither Raman nor infrared", "gruneisen_parameter": 0.97, "slope_cm-1_per_GPa": 4.2, "kinetic_energy_and_motion": "S 95%; bends FeS₄ groups"}, {"frequency_cm-1": 199, "symmetry": "B3g", "allowed_in": "Raman", "gruneisen_parameter": 1.08, "slope_cm-1_per_GPa": 4.7, "kinetic_energy_and_motion": "S 88%; bends FeS₄ groups"}, {"frequency_cm-1": 200, "symmetry": "B3u", "allowed_in": "infrared", "gruneisen_parameter": 0.85, "slope_cm-1_per_GPa": 3.7, "kinetic_energy_and_motion": "S 89%; bends FeS₄ groups"}, {"frequency_cm-1": 204, "symmetry": "B1g", "allowed_in": "Raman", "gruneisen_parameter": 0.98, "slope_cm-1_per_GPa": 4.3, "kinetic_energy_and_motion": "S 88%; bends FeS₄ groups"}, {"frequency_cm-1": 294, "symmetry": "B1u", "allowed_in": "infrared", "gruneisen_parameter": 0.78, "slope_cm-1_per_GPa": 5.0, "kinetic_energy_and_motion": "S 97%; stretches Fe–S symmetrically"}, {"frequency_cm-1": 296, "symmetry": "B3u", "allowed_in": "infrared", "gruneisen_parameter": 0.84, "slope_cm-1_per_GPa": 5.4, "kinetic_energy_and_motion": "S 97%; stretches Fe–S symmetrically"}, {"frequency_cm-1": 327, "symmetry": "B2g", "allowed_in": "Raman", "gruneisen_parameter": 0.92, "slope_cm-1_per_GPa": 6.5, "kinetic_energy_and_motion": "S 96%; stretches Fe–S symmetrically"}, {"frequency_cm-1": 346, "symmetry": "Ag", "allowed_in": "Raman", "gruneisen_parameter": 0.92, "slope_cm-1_per_GPa": 6.9, "kinetic_energy_and_motion": "S 94%; stretches Fe–S symmetrically"}, {"frequency_cm-1": 382, "symmetry": "B3u", "allowed_in": "infrared", "gruneisen_parameter": 0.87, "slope_cm-1_per_GPa": 7.3, "kinetic_energy_and_motion": "S 63%, Fe 37%; stretches Fe–S antisymmetrically"}, {"frequency_cm-1": 383, "symmetry": "Ag", "allowed_in": "Raman", "gruneisen_parameter": 0.87, "slope_cm-1_per_GPa": 7.2, "kinetic_energy_and_motion": "S 64%, Fe 36%; stretches Fe–S antisymmetrically"}, {"frequency_cm-1": 383, "symmetry": "B1u", "allowed_in": "infrared", "gruneisen_parameter": 0.85, "slope_cm-1_per_GPa": 7.1, "kinetic_energy_and_motion": "S 62%, Fe 38%; stretches Fe–S antisymmetrically"}, {"frequency_cm-1": 384, "symmetry": "B2g", "allowed_in": "Raman", "gruneisen_parameter": 0.86, "slope_cm-1_per_GPa": 7.2, "kinetic_energy_and_motion": "S 61%, Fe 39%; stretches Fe–S antisymmetrically"}, {"frequency_cm-1": 388, "symmetry": "Ag", "allowed_in": "Raman", "gruneisen_parameter": 0.78, "slope_cm-1_per_GPa": 6.6, "kinetic_energy_and_motion": "S 66%, Fe 33%; stretches Fe–S antisymmetrically"}, {"frequency_cm-1": 390, "symmetry": "B3u", "allowed_in": "infrared", "gruneisen_parameter": 0.85, "slope_cm-1_per_GPa": 7.2, "kinetic_energy_and_motion": "S 64%, Fe 36%; stretches Fe–S antisymmetrically"}, {"frequency_cm-1": 392, "symmetry": "B1u", "allowed_in": "infrared", "gruneisen_parameter": 0.84, "slope_cm-1_per_GPa": 7.2, "kinetic_energy_and_motion": "S 63%, Fe 37%; stretches Fe–S antisymmetrically"}, {"frequency_cm-1": 399, "symmetry": "B2g", "allowed_in": "Raman", "gruneisen_parameter": 0.74, "slope_cm-1_per_GPa": 6.4, "kinetic_energy_and_motion": "S 66%, Fe 33%; stretches Fe–S antisymmetrically"}, {"frequency_cm-1": 402, "symmetry": "B2u", "allowed_in": "infrared", "gruneisen_parameter": 0.82, "slope_cm-1_per_GPa": 7.2, "kinetic_energy_and_motion": "S 58%, Fe 42%; stretches Fe–S antisymmetrically"}, {"frequency_cm-1": 403, "symmetry": "Au", "allowed_in": "neither Raman nor infrared", "gruneisen_parameter": 0.82, "slope_cm-1_per_GPa": 7.2, "kinetic_energy_and_motion": "S 57%, Fe 42%; stretches Fe–S antisymmetrically"}, {"frequency_cm-1": 412, "symmetry": "B3g", "allowed_in": "Raman", "gruneisen_parameter": 0.82, "slope_cm-1_per_GPa": 7.4, "kinetic_energy_and_motion": "S 59%, Fe 41%; stretches Fe–S antisymmetrically"}, {"frequency_cm-1": 412, "symmetry": "B1g", "allowed_in": "Raman", "gruneisen_parameter": 0.82, "slope_cm-1_per_GPa": 7.3, "kinetic_energy_and_motion": "S 59%, Fe 40%; stretches Fe–S antisymmetrically"}], "bulk_modulus_GPa": 46, "percent_change_of_axes_for_1_percent_of_volume": {"a": 0.41, "b": 0.2, "c": 0.39}}, "ground_state": {"method": "r²SCAN+rVV10", "program": "dft", "energy_above_hull_meV_per_atom": 16, "magnetic_order": "ferromagnetic"}, "notes_on_the_results": {"notes": ["If it's really a metal, free electrons largely hide the infrared lines.", "Its harmonic spectrum, by frozen waves, leaves it unsettled whether any mode is imaginary. The lowest came out at 10i cm⁻¹ at q = (0, 0, 1/3).", "The remaining notes are on the crystal's structure and ground state.", "Learned potentials relaxed some other structures of this formula and put them higher, and DFT didn't calculate them, so one may still be lower.", "The ground state's Fermi level lies about 0.5 eV below a gap of about 0.6 eV, with 4 holes between them for every 36 atoms."]}, "run_times": {"this_property": ["r²SCAN+rVV10 relaxation in a fixed cell, 8 runs (36 atoms, 96 k-points, spin-polarised): from 79 s (2 steps) to 5.2 min (3 steps) on 16 vCPUs, summing to 21 min.", "r²SCAN+rVV10 finite-difference Γ-point phonons with their ground state, 3 runs (36 atoms, 96 k-points, spin-polarised): 2.6 to 3.2 h each on 16 vCPUs (AMD EPYC), summing to 8.5 h.", "Together these used 141 vCPU-hours."]}}